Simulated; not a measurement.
{"formula": "PbMn3(CO3)4", "space_group": "R32", "property": "magnetic ordering temperature, exchange couplings and magnons", "method": {"name": "r²SCAN+U (U = 1.7 eV on Mn) fit to collinear orders' energies, with a classical Monte Carlo", "program": "The DFT code and UppASD 6.0.2", "known_error": "On oxides and fluorides with a U it was mostly too low, and came within a quarter of the measured ordering temperature for 7 of 9 in our first test but only 1 of 11 in a second, where it gave 0.1 to 2 times the measured one, and it was far too high for a ferromagnetic iodide."}, "notes": ["These values belong to the calculated collinear order, which may well not be the real one, and another order would have others.", "The couplings are from the energies of collinear orders, with the relaxed crystal held. 14 runs were made, in cells of up to 40 atoms. The k-meshes have 20 to 54 points.", "The model leaves out anisotropy, which can hold a collinear order against a small gain.", "The Curie–Weiss temperature is much rougher than an ordering temperature, and can have the wrong sign where couplings compete.", "A coupling's neighbours are the number of such pairs that an atom of its first site has, on average.", "With the same couplings, quantum spins S would have mean-field and Curie–Weiss temperatures (S + 1)/S times as large as these classical ones.", "With a U the couplings and magnons may still be too strong. Classical spins order too low, which can hide that in the temperature.", "The values leave out spin–orbit coupling.", "The remaining notes are on the crystal's structure and ground state.", "In our tests on oxides of divalent Mn or Ni, the gap in r²SCAN with a U was mostly too narrow, by up to 1.8 eV.", "With spin–orbit coupling a gap in r²SCAN+U is usually too narrow, so it needn't be nearer the real one than the gap without.", "r²SCAN+U can choose the wrong magnetic order, or give one to a crystal that really has none."], "caution": "Some of these results are doubtful; see the notes after them.", "structure": {"cell": {"a": 9.841, "c": 8.22}, "sites": [["Pb", "3a", 0, 0, 0], ["Mn", "9d", 0.5401, 0, 0], ["C", "3b", 0, 0, 0.5], ["C", "9e", 0.4579, 0, 0.5], ["O", "9e", 0.5891, 0, 0.5], ["O", "9e", 0.869, 0, 0.5], ["O", "18f", 0.0042, 0.2079, 0.1853]], "relaxed_in": "r²SCAN+U (U = 1.7 eV on Mn)", "starting_structure": "a calculated one from the Alexandria database"}, "values": {"neel_temperature_K": null, "mean_field_temperature_K": null, "curie_weiss_temperature_K": -13, "model_keeps_the_order": false, "magnon_bandwidth_meV": null, "mean_spins_with_what_they_induce_μB": {"Mn": 5.0}, "chief_couplings": [{"pair": "Mn–Mn", "distance_Å": 3.49, "neighbours": 2, "spins": "parallel", "J_meV": 0.9}, {"pair": "Mn–Mn", "distance_Å": 4.46, "neighbours": 2, "spins": "67% opposed", "J_meV": -0.42}, {"pair": "Mn–Mn", "distance_Å": 4.97, "neighbours": 4, "spins": "67% opposed", "J_meV": -0.64}, {"pair": "Mn–Mn", "distance_Å": 5.89, "neighbours": 2, "spins": "parallel", "J_meV": 0.01}, {"pair": "Mn–Mn", "distance_Å": 6.31, "neighbours": 4, "spins": "67% opposed", "J_meV": -0.33}, {"pair": "Mn–Mn", "distance_Å": 6.31, "neighbours": 2, "spins": "67% opposed", "J_meV": -0.27}]}, "ground_state": {"method": "r²SCAN+U", "program": "dft", "energy_above_hull_meV_per_atom": 16, "magnetic_order": "antiferromagnetic"}, "notes_on_the_results": {"notes": ["They are fitted to E = −Σ J e·e over pairs of unit vectors, so a positive J favours parallel spins. There are 7 couplings, out to 6.5 Å, which take in those of longer bonds. Of the couplings, 1 is too small to tell from none, and taken as none. The fit misses the energies by 0.00 meV per spin, where those energies span 3.5 meV per spin.", "All of one atom's couplings add up to: Mn +3.55 meV. In such a sum each counts as positive where it favours this order. In the model, parallel spins lie 3.5 meV per spin above this order, with the structure held.", "Cooled in UppASD, the model ends in a spiral or canted state, 0.49 meV per spin below this order. That gain is 21.7% of the cooled state's energy. In that state the Mn–Mn pairs at 4.97 Å that are parallel in this order have a mean cosine of −0.50, and the Mn–Mn pairs at 6.31 Å that are parallel in this order have a mean cosine of −0.71.", "In a classical Monte Carlo (UppASD) the cooled state orders at 11 K, against 17 K in mean field. Since that state isn't the collinear order that was calculated, neither of its temperatures is given as a value.", "The remaining notes are on the crystal's structure and ground state.", "The ground state's band edges weren't searched for again with spin–orbit coupling, so its gap with that may be too wide."]}, "run_times": {"this_property": ["r²SCAN+U single point, 12 runs (40 atoms, spin-polarised): from 11 s (3×3×3 k-mesh) to 24 s (24 k-points) on 16 vCPUs, summing to 3.3 min.", "r²SCAN+U single point, 2 runs (20 atoms, 54 k-points, spin-polarised): 22 to 33 s each on 4 vCPUs (Intel Xeon).", "UppASD, classical Heisenberg Monte Carlo temperature scan with the model's ground state (6 spins and 48 couplings per cell, supercells of some thousands of spins): 55 s on 16 vCPUs (AMD EPYC).", "Together these used 71 vCPU-minutes."]}}